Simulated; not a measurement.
{"formula": "Ta4CN3", "space_group": "Pm-3m", "property": "surface energy and work function", "of": {"face": "(1 1 1)", "terminations": ["4 Ta, with CN3 at 1.27 Å beneath it as cut", "CN3, with 4 Ta at 1.27 Å beneath it as cut"]}, "method": {"name": "r²SCAN on a slab", "program": "dft", "known_error": "In our r²SCAN tests, work functions were 0.2 eV too low on average and up to 0.7 (37 faces of 16 crystals), and five elements' mean surface energies within 21% of measurement; compounds' are untested."}, "notes": ["The surface stress is rough: in our test on one face of a metal, it went from 0.8 to 1.9 N/m with the mesh and the thickness.", "The cut breaks 35.6 Ta–Ta (3.12 Å), 26.7 Ta–N (2.21 Å) and 8.9 Ta–C (2.21 Å) bonds per nm², for the two new faces together.", "The slab's two sides differ, so its energy and stress are their means, and any pair of numbers is in the order of the terminations.", "The slab is bare and stoichiometric. A learned potential (PET-OMat) chose its cut and starting positions, from which r²SCAN relaxed it, with its middle held. A reconstruction may have been missed, and no other thickness was tried.", "The values leave out spin–orbit coupling."], "caution": "Some of these results are doubtful; see the notes after them.", "structure": {"cell": {"a": 4.412}, "sites": [["Ta", "1a", 0, 0, 0], ["Ta", "3c", 0, 0.5, 0.5], ["C", "1b", 0.5, 0.5, 0.5], ["N", "3d", 0.5, 0, 0]], "relaxed_in": "r²SCAN", "starting_structure": "an ordered model of a disordered alloy, made by putting other elements into a structure from the Materials Project or the Crystallography Open Database and relaxing it with the learned potential PET-OMat", "slab": {"atoms": 40, "thickness_A": 12.7, "surface_cell": {"a": 6.24, "b": 6.24, "gamma": 60.0}}}, "values": {"mean_surface_energy_J_per_m2": 2.16, "work_function_eV": [4.91, 5.75], "mean_tensile_surface_stress_averaged_over_directions_N_per_m": 0.5, "outer_atoms_move_out_from_slab_middle_A": [{"Ta": {"least": -0.2, "greatest": -0.06}}, {"C": -0.1, "N": -0.29}]}, "ground_state": {"method": "r²SCAN", "program": "dft", "energy_above_hull_meV_per_atom": 284, "magnetic_order": "none"}, "notes_on_the_results": {"notes": ["Relaxed in a learned potential, the crystal itself gains a little by distorting, which may have lowered this surface energy by up to 0.20 J/m².", "Another cut of this face, which the learned potential puts about as low or lower, wasn't calculated to the end or failed a check."]}, "run_times": {"this_property": ["The learned potential PET-OMat, first guess at the structure, which DFT may not use (8 atoms): 8 s on 4 vCPUs (Intel Xeon).", "The learned potential PET-OMat, screening and relaxations of candidate slabs, 3 runs (at most 112 atoms): from 38 s (1 face) to 84 s (7 faces) on 16 vCPUs (AMD EPYC), summing to 2.8 min.", "r²SCAN relaxation in a fixed cell, 4 runs (36 k-points, cell with vacuum): from 44 s (40 atoms, 11 steps) to 2.4 min (56 atoms, 10 steps) on 16 vCPUs (AMD EPYC), summing to 6.9 min.", "r²SCAN single point, 4 runs (81 k-points, cell with vacuum): from 21 s (40 atoms) to 89 s (56 atoms) on 16 vCPUs (AMD EPYC), summing to 4.5 min.", "r²SCAN single point, 2 runs (8 atoms): 33 s (2,106 k-points) and 55 s (3,645 k-points) on 4 vCPUs (Intel Xeon).", "Together these used 3.9 vCPU-hours.", "These runs were for 4 cuts of its faces together."]}}